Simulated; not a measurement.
{"formula": "CsSCN", "space_group": "Pnma", "property": "relaxed structure and ground state", "method": {"name": "LAK", "program": "VASP 6.6.1", "in_general": "The crystal is relaxed with density functional theory in VASP, a plane-wave PAW code, using LAK, a meta-GGA functional, with spin. DFT starts from a learned potential's guess (PET-MAD or PET-OMat) where that lies near the starting structure, and from the starting structure too where the guess goes far. A few collinear magnetic orders are tried wherever a moment survives, and the relaxation keeps the starting symmetry unless such an order lowers it. All this is at 0 K, for perfectly ordered crystals, without zero-point energy, spin–orbit coupling, a Hubbard U or long-range dispersion forces. VASP gives the energies, forces and stresses, and our own optimiser moves the atoms and the cell, with the stress corrected for the finite cutoff."}, "structure": {"cell": {"a": 8.001, "b": 6.255, "c": 8.357}, "sites": [["Cs", "4c", 0.1744, 0.25, 0.1084], ["C", "4c", 0.1713, 0.25, 0.5596], ["N", "4c", 0.2853, 0.25, 0.4699], ["S", "4c", 0.0176, 0.25, 0.6879]], "relaxed_in": "LAK", "starting_structure": "a calculated one from the Materials Project", "before_relaxation": {"space_group": "Pnma", "cell": {"a": 8.129, "b": 6.44, "c": 8.51}, "sites": [["Cs", "4c", 0.1805, 0.25, 0.1048], ["C", "4c", 0.1735, 0.25, 0.5589], ["N", "4c", 0.285, 0.25, 0.4678], ["S", "4c", 0.0241, 0.25, 0.6874]]}}, "values": {"volume_Å3_per_atom": 26.14, "density_g_per_cm3": 3.03, "formation_energy_eV_per_atom": -0.596, "band_gap_eV": 4.77, "least_direct_gap_eV": 4.77, "magnetic_order": "none"}, "notes_on_the_results": {"notes": ["Relaxed CsSCN: space group Pnma, 16 atoms in the primitive cell, 26.14 Å³ per atom, 3.03 g/cm³", "Neighbours: Cs has 4 N (1 at 3.15, 1 at 3.18 and 2 at 3.35 Å), 3 C (2 at 3.39 and 1 at 3.77 Å) and 4 S (1 at 3.70, 1 at 3.73 and 2 at 3.88 Å) [2 more S at 4.04 Å]. C has 1 N at 1.18 Å, 1 S at 1.63 Å (N–C–S 178°) and 2 Cs at 3.39 Å. N has 1 C at 1.18 Å and 4 Cs (1 at 3.15, 1 at 3.18 and 2 at 3.35 Å). S has 1 C at 1.63 Å and 4 Cs (1 at 3.70, 1 at 3.73 and 2 at 3.88 Å).", "Formation energy: −0.596 eV per atom, from bcc Cs (space group Im-3m), graphite (space group P6_3/mmc), N₂ molecules and orthorhombic S₈ (space group Fddd).", "Magnetism: no moments survive from a start with parallel spins.", "Band gap (LAK): 4.77 eV, direct, at a point near k = (0, 0.2, 0.5). The valence bands are as high at the zone-boundary point k = (0, 0, 0.5), to within 0.01 eV. Here k is in the reciprocal axes of the conventional cell."]}, "run_times": {"this_calculation": ["VASP, LAK single point, 2 runs (16 atoms): 6.2 min (3×3×3 k-mesh, spin-polarised, light settings) and 6.7 min (48 k-points) on 4 vCPUs (AMD EPYC).", "The learned potential PET-OMat, finite-difference Hessian to precondition DFT's relaxation (16 atoms): 10 s on 4 vCPUs (Intel Xeon).", "VASP, LAK relaxation (16 atoms, 3×3×3 k-mesh, 6 steps): 4.9 min on 16 vCPUs (Intel Xeon).", "VASP, LAK single point with band energies (16 atoms, 24 k-points, bands at 91 k-points): 32 min on 4 vCPUs (AMD EPYC).", "Together these used 4.3 vCPU-hours."]}}